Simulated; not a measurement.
{"series": "Reduction of Mo(V) with 1 × fluoride, at a net charge of q, to Mo(IV), with no proton", "what_changes": "the net charge q, by protons", "about": "These values are gathered from the members' own records, and the series may have further members that aren't given here. A pair of members is compared in the methods that have both. The methods disagree on it if two put it in opposite orders, each by more than any stated margin, and it's otherwise too close to tell if one is within that margin. Signs are counted likewise. A percentage is null where the mean size is within the margin. Agreement between methods doesn't show that they're right.", "quantities": [{"quantity": "standard potential against the hydrogen electrode, in V, with 12 outer waters", "methods_and_checks": ["Single points in def2-TZVPD and SMD water, with any CCSD(T) in a local approximation (DLPNO) and near its basis limit, on B3LYP-D4's structures and vibrations of the lowest forms that a learned potential proposed, at 25 °C. Any CCSD(T) has ωB97M-V's outer waters. All methods share their arrangements, which scatter by about 6 kJ/mol a solute, so small differences between members may be chance. Against 76 potentials that were measured, or follow from measured constants, ωB97M-V's values with 12 outer waters were 0.20 V off on average (34% of their mean size), with a mean error of +0.12. The other methods' average misses were: PBE0-D3(BJ) 0.19, r²SCAN-D4 0.31, CCSD(T) 0.08 (on 12). Between like-charged cases that differ only in the ion or the ligand, the 104 changes were off by 35% of their measured mean size, and 96% of the 83 of 0.2 V or more had the right sign. Within one oxidation state, the 46 changes were off by 14% of their measured mean size, and 100% of the 35 of 0.2 V or more had the right sign. The check of ωB97M-V, whose marks were 0.3 V, 50% and 85%, was passed."], "members": [{"member": "q = 0", "note": "[MoOF(OH)₂(H₂O)₂] + e⁻ ⇌ [MoF(OH)₄(H₂O)]⁻.", "ωB97M-V": -0.64, "PBE0-D3(BJ)": -0.68, "r²SCAN-D4": -0.92}, {"member": "q = −1", "note": "[MoOF(OH)₃(H₂O)]⁻ + e⁻ ⇌ [MoF(OH)₅]²⁻.", "ωB97M-V": -0.85, "PBE0-D3(BJ)": -0.83, "r²SCAN-D4": -1.09}], "agreement": {"margin": 0.05, "all methods": {"on_each_member's_sign": {"agree": 2, "disagree": 0}, "on_each_pair's_order": {"agree": 1, "disagree": 0}}, "PBE0-D3(BJ) against ωB97M-V": {"on_each_member's_sign": {"agree": 2, "disagree": 0}, "on_each_pair's_order": {"agree": 1, "disagree": 0}, "mean_difference": -0.01, "mean_absolute_difference_as_percent_of_the_mean_size": 4.0, "mean_absolute_difference_in_changes_between_members_as_percent_of_their_mean_size": 28.6}, "r²SCAN-D4 against ωB97M-V": {"on_each_member's_sign": {"agree": 2, "disagree": 0}, "on_each_pair's_order": {"agree": 1, "disagree": 0}, "mean_difference": -0.26, "mean_absolute_difference_as_percent_of_the_mean_size": 34.9, "mean_absolute_difference_in_changes_between_members_as_percent_of_their_mean_size": 19.0}}}, {"quantity": "standard potential against the hydrogen electrode, in V, with no outer waters", "methods_and_checks": ["Single points in def2-TZVPD and SMD water, with any CCSD(T) in a local approximation (DLPNO) and near its basis limit, on B3LYP-D4's structures and vibrations of the lowest forms that a learned potential proposed, at 25 °C. Each species' form was chosen by ωB97M-V, allowing for outer waters, and so needn't be its lowest without them, or in another method. Against 76 potentials that were measured, or follow from measured constants, ωB97M-V's values with no outer waters were 0.47 V off on average (83% of their mean size), with a mean error of +0.43. The other methods' average misses were: PBE0-D3(BJ) 0.36, r²SCAN-D4 0.27, LC-ωPBE-D3(BJ) 0.44, CCSD(T) 0.29 (on 12). Between like-charged cases that differ only in the ion or the ligand, the 104 changes were off by 29% of their measured mean size, and 99% of the 83 of 0.2 V or more had the right sign. Within one oxidation state, the 46 changes were off by 18% of their measured mean size, and 100% of the 35 of 0.2 V or more had the right sign. The check of ωB97M-V, whose marks were 0.3 V, 50% and 85%, was missed."], "members": [{"member": "q = 0", "note": "[MoOF(OH)₂(H₂O)₂] + e⁻ ⇌ [MoF(OH)₄(H₂O)]⁻.", "ωB97M-V": -0.6, "PBE0-D3(BJ)": -0.85, "r²SCAN-D4": -1.06, "LC-ωPBE-D3(BJ)": -0.71}, {"member": "q = −1", "note": "[MoOF(OH)₃(H₂O)]⁻ + e⁻ ⇌ [MoF(OH)₅]²⁻.", "ωB97M-V": -1.13, "PBE0-D3(BJ)": -1.43, "r²SCAN-D4": -1.63, "LC-ωPBE-D3(BJ)": -1.24}], "agreement": {"margin": 0.05, "all methods": {"on_each_member's_sign": {"agree": 2, "disagree": 0}, "on_each_pair's_order": {"agree": 1, "disagree": 0}}, "PBE0-D3(BJ) against ωB97M-V": {"on_each_member's_sign": {"agree": 2, "disagree": 0}, "on_each_pair's_order": {"agree": 1, "disagree": 0}, "mean_difference": -0.275, "mean_absolute_difference_as_percent_of_the_mean_size": 31.8, "mean_absolute_difference_in_changes_between_members_as_percent_of_their_mean_size": 9.4}, "r²SCAN-D4 against ωB97M-V": {"on_each_member's_sign": {"agree": 2, "disagree": 0}, "on_each_pair's_order": {"agree": 1, "disagree": 0}, "mean_difference": -0.48, "mean_absolute_difference_as_percent_of_the_mean_size": 55.5, "mean_absolute_difference_in_changes_between_members_as_percent_of_their_mean_size": 7.5}, "LC-ωPBE-D3(BJ) against ωB97M-V": {"on_each_member's_sign": {"agree": 2, "disagree": 0}, "on_each_pair's_order": {"agree": 1, "disagree": 0}, "mean_difference": -0.11, "mean_absolute_difference_as_percent_of_the_mean_size": 12.7, "mean_absolute_difference_in_changes_between_members_as_percent_of_their_mean_size": 0.0}}}]}